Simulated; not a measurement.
{"formula": "SrFe3Ge2", "space_group": "P6_3/mmc", "property": "magnetic ground state among collinear orders", "method": {"name": "r²SCAN", "program": "dft", "known_error": "On metals of V to Ni other than oxides and halides in our tests, it told rightly whether a magnet has a net moment or is an antiferromagnet in 82 of 96, made strong magnets' net moments 14% too large on average, and gave moments to 13 of 22 that have no magnetic order. Its competing phases and elements may have used any of our builds. Put on one zero, their energies agreed within 0.13 meV per atom in nine of ten, but about one magnetic run in fifty ended in another state."}, "notes": ["The moments are spins alone, and a site's is that within a sphere whose radius is about 0.4 of its atom's shortest bond.", "A label such as Fe1 counts that element's sites, in the structure's order.", "r²SCAN puts the magnetic metals Cr, Fe and Co too low in energy beside many of their compounds, so one that has been made can seem unstable, most of all where that element is among its competing phases.", "Plain r²SCAN's moments in the antiferromagnetic metals that we tested were about right where the measured ones are large, but 1 to 2 μB too high where those are about 2 μB or less. Plain r²SCAN also gives moments, small or large, to many metals that have no magnetic order."], "caution": "Some of these results are doubtful; see the notes after them.", "structure": {"cell": {"a": 4.072, "c": 14.808}, "sites": [["Sr", "2b", 0, 0, 0.25], ["Fe", "2a", 0, 0, 0], ["Fe", "4f", "1/3", "2/3", 0.0641], ["Ge", "4f", "1/3", "2/3", 0.6007]], "relaxed_in": "r²SCAN", "starting_structure": "a calculated one from the Alexandria database"}, "values": {"magnetic_order": "antiferromagnetic", "kind_of_order_is_decided_in_this_method": false, "net_moment_μB_per_formula_unit": 0.0, "site_moments_μB": {"Fe1": [2.85, -2.85], "Fe2": [2.21, -2.21], "Ge": [0.06, -0.06]}, "list_of_orders": [{"order": "the ground state's order (spins opposed in none of the Fe1–Fe2 pairs at 2.53 Å, all of the Fe2–Fe2 pairs at 5.51 Å and all of the Fe1–Fe2 pairs at 6.86 Å)", "energy_meV_per_magnetic_atom": -0.4}, {"order": "parallel spins", "energy_meV_per_magnetic_atom": 0}, {"order": "spins opposed in 1/4 of the Fe1–Fe2 pairs at 2.53 Å, half of the Fe2–Fe2 pairs at 5.51 Å and 3/4 of the Fe1–Fe2 pairs at 6.86 Å", "energy_meV_per_magnetic_atom": 35}, {"order": "spins opposed in all of the Fe1–Fe2 pairs at 2.53 Å, none of the Fe2–Fe2 pairs at 5.51 Å and all of the Fe1–Fe2 pairs at 6.86 Å", "energy_meV_per_magnetic_atom": 321}]}, "ground_state": {"method": "r²SCAN", "program": "dft", "energy_above_hull_meV_per_atom": 61}, "notes_on_the_results": {"notes": ["By their coarse meshes of k-points, the list's energies can be several meV off.", "The magnetic order is undecided, since the lowest states are too close to rank with confidence. One of them has a net moment of 6.8 μB per formula unit, and the values are for another. Spins are parallel out to 5.07 Å, and opposed in all of the Fe2–Fe2 pairs at 5.50 Å and in none of the Fe1–Fe2 pairs at 6.29 Å. The spins form (001) layers 0.9 to 5.5 Å apart, three up and three down.", "This is the lowest state found from 27 collinear starts. The list's distances and energies, per Fe, are from rougher runs with fewer k-points, on the structure relaxed from parallel spins. With the two compared states relaxed and with the full k-points, this state lies 1.0 meV per Fe below parallel spins. The list leaves out further states, from +35 up."]}}